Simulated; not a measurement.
{"formula": "Ba2MgSeO6", "space_group": "Fm-3m", "property": "band gap", "method": {"name": "HSE06, without phonons or spin–orbit coupling, but for the values that name the coupling", "program": "dft", "known_error": "In our tests on 150 semiconductors to which it gave 1 to 4 eV, HSE06 missed the measured gap by 0.3 eV on average, and was up to about 1 eV too narrow in ionic ones."}, "values": {"band_gap_eV": 2.65, "gap_type": "direct", "valence_top_at": "Γ", "conduction_bottom_at": "Γ", "least_direct_gap_eV": 2.65, "band_gap_with_spin_orbit_eV": 2.64}, "structure": {"cell": {"a": 7.967}, "sites": [["Ba", "8c", 0.25, 0.25, 0.25], ["Mg", "4a", 0, 0, 0], ["Se", "4b", 0.5, 0.5, 0.5], ["O", "24e", 0.2701, 0, 0]], "relaxed_in": "r²SCAN", "starting_structure": "a calculated one from the Alexandria database"}, "ground_state": {"method": "r²SCAN", "program": "dft", "energy_above_hull_meV_per_atom": 36, "band_gap_eV": 1.53, "magnetic_order": "none"}, "notes_on_the_results": {"notes": ["The gap with spin–orbit coupling is HSE06's, less the 0.01 eV that the coupling takes from the gap in r²SCAN on this structure."]}, "run_times": {"this_property": ["HSE06 single point (10 atoms, 4×4×4 k-mesh): 9 s on 16 vCPUs (AMD EPYC).", "r²SCAN+SOC single point with band energies (10 atoms, 4×4×4 k-mesh, with a search for the band edges over many further k-points): 7 s on 16 vCPUs (AMD EPYC).", "Together these used 4.3 vCPU-minutes.", "Of these, the runs added for a study of the band edges with spin–orbit coupling (methods run: r²SCAN+SOC) used 1.9 vCPU-minutes.", "A calculation may also rest on runs that weren't added for it."]}}